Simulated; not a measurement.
{"material": "amorphous Ga₀.₉Dy₀.₁O₁.₅ on SiGe₃", "family": "amorphous insulators on silicon, germanium and other cubic channels", "design": {"channel": "SiGe3", "host": "Ga", "guest": "Dy", "share": 0.1, "nitrogen": 0}, "what": "one cell of amorphous Ga₀.₉Dy₀.₁O₁.₅", "formula": "Dy5Ga43O72", "method": "Quenched from the melt with the learned potential PET-MAD, which also gave the vibrations, and relaxed with its cell in r²SCAN (our DFT code). The gap with vibrations is from one snapshot, so its difference from the gap at rest is noisy. A gap is at Γ. It passes over one filled level for every 20 anions, and up to as many empty ones that are spread over fewer than ten atoms. The optical permittivity is from r²SCAN in VASP.", "check_against_measurements": {"summary": "This method failed its check, against internal photoemission from one group on 12 channels and photoemission from seven groups on silicon. Between channels, a change in the insulator's conduction edge over the channel's valence edge was 0.68 eV off (root mean square), where 0.5 was allowed and predicting no change gives 0.70. A change of insulator was 0.69 eV off for electrons, against 0.64, and 0.87 for holes, against 0.92. Without silica, both were about twice as far off as predicting no change. Against internal photoemission, the conduction edges of insulators other than silica lay 0.5 eV too low on silicon, on average, and 0.5 eV too high on germanium. Barriers for holes were 0.7 eV too high on average, and Al₂O₃'s and HfO₂'s on silicon 0.9 to 2.3 eV too high. Nine of the alloy channels weren't compared, SiGe among them. The channel's gap, which the barrier for electrons subtracts, is unchecked, as are the density, the permittivity and the bonds.", "properties": {}}, "known_limit": "Where our DFT code holds a lanthanide's 4f shell in the core, it uses pslibrary's PAW files with an added f projector. That projector was set by agreement with VASP, so a repeat in VASP isn't wholly independent.", "caveats": ["The learned potential treated Dy as Y. DFT has Dy with its 4f shell in the core, so the edges leave out any 4f levels.", "By our own rule, a cell is partly crystallised if its cations' strongest Bragg peak is over half a perfect crystal's. Glassy ones have 0.15 to 0.4 of it, and some lie between.", "The hybrid's gaps of these glasses can miss those of real films by about 2 eV either way. Silica's is 9.9 eV against a measured 8.9 (Afanas'ev and Stesmans, 2000)."], "quench_ps": 15.0, "partly_crystallised": false, "density_g_cm3": 5.608, "optical_permittivity_zz": 3.56, "gap_ev": {"r2scan": 2.745, "hse06": 3.87, "dielectric_dependent_pbe0": 4.912, "dielectric_dependent_pbe0_with_vibrations": 4.739}, "cations": {"Dy": {"anions_around": 7.2, "median_bond_angstrom": 2.304}, "Ga": {"anions_around": 4.605, "median_bond_angstrom": 1.89}}, "largest_force_left_ev_angstrom": 0.022, "structure_from_learned_potential": {"lattice_angstrom": [[11.404, 0.0, 0.0], [0.0, 11.404, 0.0], [0.0, 0.0, 11.404]], "sites_fractional": [["O", 0.3486, 0.3343, 0.1257], ["Ga", 0.9885, 0.5583, 0.9744], ["Ga", 0.895, 0.0576, 0.7864], ["Dy", 0.9287, 0.7587, 0.6874], ["Ga", 0.737, 0.0512, 0.2963], ["O", 0.7487, 0.5117, 0.9542], ["O", 0.887, 0.8262, 0.1176], ["O", 0.7162, 0.8867, 0.2865], ["O", 0.7246, 0.0426, 0.1343], ["Ga", 0.4822, 0.3827, 0.0315], ["O", 0.2, 0.5161, 0.234], ["Ga", 0.0258, 0.1297, 0.2878], ["O", 0.4789, 0.4056, 0.8597], ["O", 0.5799, 0.4703, 0.1249], ["Ga", 0.6541, 0.9183, 0.8638], ["Ga", 0.7669, 0.6642, 0.904], ["O", 0.0003, 0.8832, 0.5388], ["Ga", 0.2689, 0.0331, 0.3583], ["O", 0.5708, 0.4036, 0.6409], ["Ga", 0.9426, 0.7037, 0.2039], ["O", 0.0679, 0.1344, 0.4541], ["O", 0.8807, 0.6936, 0.353], ["O", 0.849, 0.315, 0.5011], ["O", 0.7106, 0.8054, 0.958], ["O", 0.1327, 0.6061, 0.0195], ["O", 0.3145, 0.5259, 0.6923], ["Ga", 0.0768, 0.401, 0.2707], ["O", 0.9262, 0.6717, 0.8706], ["Ga", 0.8159, 0.3773, 0.8808], ["O", 0.5441, 0.6233, 0.595], ["O", 0.7214, 0.6577, 0.7432], ["O", 0.851, 0.0872, 0.6023], ["Ga", 0.2297, 0.4524, 0.073], ["O", 0.2001, 0.6261, 0.4793], ["O", 0.7746, 0.5303, 0.5213], ["O", 0.6478, 0.1794, 0.6589], ["O", 0.0281, 0.9692, 0.7502], ["O", 0.3719, 0.6551, 0.3098], ["Ga", 0.3744, 0.8436, 0.8032], ["Ga", 0.0362, 0.6508, 0.4245], ["O", 0.2228, 0.4207, 0.9], ["O", 0.1908, 0.1394, 0.2644], ["Ga", 0.9713, 0.9411, 0.0495], ["Ga", 0.4182, 0.44, 0.6007], ["Ga", 0.3868, 0.9016, 0.5423], ["Ga", 0.8084, 0.3119, 0.3419], ["Dy", 0.9825, 0.2207, 0.037], ["Dy", 0.4933, 0.6461, 0.1481], ["Ga", 0.6845, 0.1558, 0.0316], ["O", 0.5318, 0.8381, 0.1268], ["O", 0.8926, 0.045, 0.3457], ["O", 0.3863, 0.9363, 0.9372], ["O", 0.6198, 0.6701, 0.3619], ["Ga", 0.2691, 0.509, 0.3782], ["O", 0.6429, 0.017, 0.4581], ["O", 0.1933, 0.356, 0.3983], ["Ga", 0.9506, 0.0268, 0.4929], ["Ga", 0.6405, 0.84, 0.4143], ["O", 0.3983, 0.1385, 0.3447], ["O", 0.4387, 0.0451, 0.5871], ["O", 0.1899, 0.1971, 0.6542], ["O", 0.0479, 0.3774, 0.6142], ["Ga", 0.1433, 0.0072, 0.8651], ["Ga", 0.2047, 0.7411, 0.9775], ["O", 0.8987, 0.0406, 0.9463], ["Ga", 0.3463, 0.5182, 0.8608], ["Ga", 0.9317, 0.4614, 0.5347], ["O", 0.769, 0.9484, 0.7522], ["O", 0.0896, 0.7335, 0.2856], ["O", 0.2572, 0.9746, 0.7452], ["O", 0.6867, 0.2067, 0.3339], ["Ga", 0.683, 0.5176, 0.6521], ["O", 0.3043, 0.9062, 0.2657], ["Ga", 0.2394, 0.6627, 0.636], ["O", 0.3055, 0.7615, 0.1032], ["Ga", 0.4796, 0.6475, 0.441], ["Ga", 0.3887, 0.9115, 0.1114], ["O", 0.3555, 0.7822, 0.6456], ["Ga", 0.3315, 0.1272, 0.6797], ["Ga", 0.6096, 0.7507, 0.6627], ["O", 0.408, 0.2741, 0.6093], ["O", 0.9124, 0.5666, 0.1195], ["Ga", 0.7591, 0.5896, 0.3731], ["O", 0.6118, 0.0571, 0.9187], ["Ga", 0.7061, 0.0078, 0.6084], ["Dy", 0.5347, 0.1803, 0.4718], ["O", 0.7798, 0.4027, 0.7263], ["Ga", 0.8016, 0.2528, 0.6457], ["O", 0.541, 0.2306, 0.0224], ["Ga", 0.5199, 0.2823, 0.7472], ["O", 0.7637, 0.4562, 0.2795], ["O", 0.237, 0.9486, 0.4962], ["O", 0.1006, 0.3556, 0.1146], ["O", 0.9761, 0.6196, 0.5754], ["Ga", 0.3324, 0.1954, 0.1994], ["O", 0.0156, 0.0646, 0.1404], ["O", 0.9736, 0.4091, 0.9096], ["Ga", 0.1301, 0.2707, 0.5207], ["O", 0.7116, 0.832, 0.5651], ["O", 0.8991, 0.2208, 0.7785], ["O", 0.9504, 0.2763, 0.2631], ["O", 0.4833, 0.818, 0.45], ["Ga", 0.2479, 0.7518, 0.2583], ["O", 0.7924, 0.2732, 0.0046], ["O", 0.5401, 0.8513, 0.7663], ["Dy", 0.1065, 0.3154, 0.7913], ["O", 0.1162, 0.8844, 0.973], ["O", 0.379, 0.5336, 0.0249], ["Ga", 0.1376, 0.9119, 0.6299], ["O", 0.3096, 0.701, 0.8593], ["O", 0.693, 0.6707, 0.1394], ["O", 0.3797, 0.076, 0.1], ["Ga", 0.453, 0.0975, 0.954], ["O", 0.4154, 0.4892, 0.4486], ["Ga", 0.739, 0.5154, 0.1233], ["Ga", 0.7026, 0.8375, 0.1296], ["O", 0.1262, 0.7597, 0.6949], ["O", 0.9966, 0.4919, 0.3822], ["O", 0.4166, 0.169, 0.8127], ["O", 0.1215, 0.1587, 0.9075]]}, "structure_after_r2scan": {"lattice_angstrom": [[11.478, 0.039, 0.065], [0.039, 11.118, -0.133], [0.065, -0.133, 11.517]], "sites_fractional": [["O", 0.348, 0.3381, 0.1279], ["Ga", 0.9874, 0.5595, 0.9778], ["Ga", 0.8929, 0.0554, 0.7883], ["Dy", 0.9324, 0.7636, 0.6983], ["Ga", 0.7375, 0.0509, 0.2963], ["O", 0.7517, 0.5074, 0.9541], ["O", 0.887, 0.8263, 0.1178], ["O", 0.7118, 0.8855, 0.2855], ["O", 0.7234, 0.0405, 0.1341], ["Ga", 0.4813, 0.3866, 0.0314], ["O", 0.1988, 0.5217, 0.2362], ["Ga", 0.0269, 0.1274, 0.2855], ["O", 0.4837, 0.4098, 0.8556], ["O", 0.5824, 0.4691, 0.1252], ["Ga", 0.6556, 0.914, 0.861], ["Ga", 0.766, 0.6593, 0.8998], ["O", 0.0056, 0.8747, 0.5342], ["Ga", 0.2678, 0.0367, 0.3627], ["O", 0.5759, 0.3951, 0.63], ["Ga", 0.9424, 0.7076, 0.2085], ["O", 0.0684, 0.1298, 0.451], ["O", 0.8784, 0.7017, 0.3557], ["O", 0.8532, 0.3117, 0.4988], ["O", 0.712, 0.8041, 0.9571], ["O", 0.1312, 0.6072, 0.0223], ["O", 0.313, 0.5226, 0.6929], ["Ga", 0.0753, 0.4052, 0.2707], ["O", 0.926, 0.6692, 0.8706], ["Ga", 0.8195, 0.3691, 0.8761], ["O", 0.5418, 0.618, 0.5927], ["O", 0.7193, 0.6563, 0.7418], ["O", 0.8518, 0.0813, 0.5982], ["Ga", 0.2298, 0.4549, 0.0741], ["O", 0.1976, 0.6303, 0.4803], ["O", 0.7751, 0.5302, 0.518], ["O", 0.6506, 0.1746, 0.662], ["O", 0.0269, 0.9678, 0.7477], ["O", 0.3718, 0.6521, 0.3098], ["Ga", 0.3735, 0.8442, 0.8029], ["Ga", 0.0322, 0.6646, 0.43], ["O", 0.2266, 0.4201, 0.9014], ["O", 0.1912, 0.1381, 0.2637], ["Ga", 0.9709, 0.9387, 0.0467], ["Ga", 0.424, 0.4435, 0.6014], ["Ga", 0.3854, 0.9004, 0.5435], ["Ga", 0.8099, 0.3125, 0.3424], ["Dy", 0.9831, 0.2236, 0.038], ["Dy", 0.4958, 0.6475, 0.1524], ["Ga", 0.6838, 0.1549, 0.0317], ["O", 0.5308, 0.8409, 0.1243], ["O", 0.8934, 0.0413, 0.3425], ["O", 0.381, 0.9374, 0.9386], ["O", 0.6188, 0.6666, 0.361], ["Ga", 0.2674, 0.5091, 0.3791], ["O", 0.6423, 0.0196, 0.4582], ["O", 0.1895, 0.3561, 0.3972], ["Ga", 0.9514, 0.0196, 0.4869], ["Ga", 0.6361, 0.842, 0.4133], ["O", 0.395, 0.1463, 0.3512], ["O", 0.4413, 0.045, 0.5887], ["O", 0.1895, 0.195, 0.651], ["O", 0.0465, 0.3788, 0.6148], ["Ga", 0.1418, 0.0064, 0.8628], ["Ga", 0.2069, 0.7413, 0.9789], ["O", 0.8988, 0.0383, 0.9455], ["Ga", 0.3482, 0.5195, 0.8611], ["Ga", 0.9335, 0.4639, 0.5336], ["O", 0.7717, 0.943, 0.7509], ["O", 0.0875, 0.7414, 0.2889], ["O", 0.2567, 0.9753, 0.7454], ["O", 0.6864, 0.209, 0.3355], ["Ga", 0.6851, 0.5134, 0.6475], ["O", 0.3068, 0.9058, 0.2707], ["Ga", 0.2394, 0.66, 0.6355], ["O", 0.3029, 0.7622, 0.1049], ["Ga", 0.4794, 0.6436, 0.4386], ["Ga", 0.3869, 0.9132, 0.1146], ["O", 0.3561, 0.78, 0.6461], ["Ga", 0.332, 0.129, 0.6817], ["Ga", 0.6077, 0.7481, 0.6613], ["O", 0.4071, 0.2745, 0.6151], ["O", 0.9127, 0.5663, 0.122], ["Ga", 0.7611, 0.5918, 0.373], ["O", 0.6114, 0.0547, 0.9196], ["Ga", 0.7048, 0.0072, 0.6083], ["Dy", 0.5339, 0.1846, 0.474], ["O", 0.7811, 0.4027, 0.7245], ["Ga", 0.8042, 0.2502, 0.6413], ["O", 0.5414, 0.233, 0.0205], ["Ga", 0.5219, 0.2806, 0.746], ["O", 0.7655, 0.4561, 0.2767], ["O", 0.238, 0.951, 0.4992], ["O", 0.1013, 0.3575, 0.1155], ["O", 0.9727, 0.625, 0.5774], ["Ga", 0.3316, 0.2, 0.2054], ["O", 0.0188, 0.0642, 0.1371], ["O", 0.9748, 0.4064, 0.9107], ["Ga", 0.1298, 0.2697, 0.52], ["O", 0.7035, 0.8325, 0.5635], ["O", 0.8951, 0.2207, 0.7773], ["O", 0.9512, 0.2766, 0.2624], ["O", 0.4804, 0.8165, 0.4484], ["Ga", 0.2463, 0.7487, 0.259], ["O", 0.7935, 0.2708, 0.0041], ["O", 0.5383, 0.849, 0.7685], ["Dy", 0.1094, 0.3196, 0.7902], ["O", 0.1144, 0.8826, 0.9677], ["O", 0.3816, 0.5356, 0.0253], ["Ga", 0.1383, 0.912, 0.6278], ["O", 0.3112, 0.6991, 0.8602], ["O", 0.6919, 0.6728, 0.1406], ["O", 0.3849, 0.0798, 0.1046], ["Ga", 0.4524, 0.0976, 0.9549], ["O", 0.4119, 0.4854, 0.4496], ["Ga", 0.7403, 0.5145, 0.1222], ["Ga", 0.701, 0.8421, 0.1268], ["O", 0.1278, 0.7599, 0.6982], ["O", 0.9955, 0.4985, 0.3833], ["O", 0.4179, 0.1681, 0.8142], ["O", 0.1177, 0.1621, 0.9041]]}, "run_times": ["r²SCAN and HSE06 on the channel's crystal in our DFT code (8 atoms): 227 s on 16 vCPUs (AMD EPYC).", "melt, quench and vibrations of the glass with PET-MAD, 6 runs (120 atoms): 1,575 to 2,671 s each on 4 vCPUs (AMD EPYC, Intel Xeon).", "r²SCAN relaxation of the glass in our DFT code, 6 runs (120 atoms): 193 to 624 s each on 16 vCPUs (AMD EPYC, Intel Xeon).", "levels of the glass in our DFT code, once with HSE06 and twice with dielectric-dependent PBE0, 6 runs (120 atoms): 369 to 720 s each on 16 vCPUs (AMD EPYC).", "melt and quench of the insulator on the channel with PET-MAD, 10 runs (249 atoms): 960 to 1,653 s each on 16 vCPUs (AMD EPYC, Intel Xeon).", "r²SCAN relaxation of the stack in our DFT code, 10 runs (249 atoms): 240 to 558 s each on 16 vCPUs (AMD EPYC, Intel Xeon)."]}